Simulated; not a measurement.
{"formula": "LiCaMgSiN3", "space_group": "C2/m", "property": "refractive index and optical absorption", "method": {"name": "r²SCAN by independent particles, moved to HSE06's gap, without excitons, local fields, phonons or spin–orbit coupling", "program": "dft", "known_error": "In our tests on 54 crystals with direct gaps over 1.2 eV, it missed the refractive index measured below the gap by 3% on average, while Abbe numbers were about a quarter too high, and absorption near the edge was often only half the measured."}, "notes": ["Coordinates of k are in the reciprocal axes of the conventional cell.", "The remaining notes are on the crystal's structure and ground state.", "The gap in r²SCAN is typically 20 to 30% too narrow, by our tests."], "structure": {"cell": {"a": 5.55, "b": 9.82, "c": 5.984, "beta": 97.03}, "sites": [["Li", "4i", 0.1804, 0, 0.41], ["Ca", "4g", 0, 0.1804, 0], ["Mg", "4h", 0, 0.2648, 0.5], ["Si", "4i", 0.37, 0, 0.8216], ["N", "4i", 0.3081, 0, 0.1102], ["N", "8j", 0.2464, 0.3549, 0.3103]], "relaxed_in": "r²SCAN", "starting_structure": "a calculated one from the Materials Project"}, "values": {"refractive_index_at_long_wavelengths": 2.04, "electronic_permittivity": 4.18, "refractive_index_at_589_nm": 2.09, "refractive_index_at_589_nm_by_polarisation": {"at 4° from c": 2.07, "nearly perpendicular to the bc plane": 2.1, "along b": 2.12}, "birefringence_at_long_wavelengths": 0.04, "birefringence_at_589_nm": 0.051, "abbe_number": 29, "onset_of_direct_absorption_at_1_per_μm_eV": 4.63, "onset_above_band_gap_eV": 0.44, "onset_of_direct_absorption_at_10_per_μm_eV": 5.25, "direct_absorption_at_589_nm_per_μm": 0, "efficiency_of_an_ideal_solar_cell_0.5_μm_thick_by_direct_absorption_percent": 0.0}, "ground_state": {"method": "r²SCAN", "program": "dft", "energy_above_hull_meV_per_atom": 3, "magnetic_order": "none"}, "notes_on_the_results": {"notes": ["Every transition is moved up by 0.86 eV, which makes the least direct gap 4.63 eV, as in HSE06. The band gap in HSE06 is 4.19 eV, and without phonons nothing is absorbed between the two.", "The transition across r²SCAN's least direct gap, at a point near k = (0.2, 1, 0.17), is weak: its Kane energy 2|p|²/m is 0.75 eV, as a mean over polarisations. The first transition at that point whose mean Kane energy is 1 eV or more lies 1.97 eV higher.", "Some polarisation reaches 1 per μm at 4.63 eV, and at 5.14 eV all of them do, a spread of 0.51 eV. The first polarisation lies along b and the last at 38° from c, 90° apart.", "Up to 12 eV, the mean ε₂, smoothed, has a peak of 6.2 at 7.6 eV.", "The onsets share the error of HSE06's gap. In our tests on crystals other than halides to which it gave 4 to 6 eV, HSE06 missed 14 measured band gaps by 0.4 eV on average, nearly always too narrow, and 28 edges of absorption by as much, either way."]}, "run_times": {"this_property": ["HSE06 single point with band energies (14 atoms, 36 k-points, bands at 5 k-points): 11 s on 16 vCPUs (AMD EPYC).", "r²SCAN single point with independent-particle optics, 2 runs (14 atoms, 5×5×5 k-mesh): 10 s (1 k-point for the optics, 33 empty bands) and 2.9 min (48 empty bands) on 4 vCPUs (AMD EPYC).", "Together these used 15 vCPU-minutes."]}}